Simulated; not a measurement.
{"reaction": "TiCl3(OtBu) → TiCl3(OH) + Me2C=CH2", "what": "Loss of an alkene from OtBu in (tert-butoxo)trichlorotitanium, in the gas", "ligands": {"OtBu": "tert-butoxo", "OH": "hydroxo"}, "about": "Each species is calculated as one uncharged molecule in vacuum, in its lowest form found, whatever its form in a real solid, liquid or vapour. Molecules are chosen to fill series, and some have never been made.", "series": ["Loss of an alkene from OtBu in MCl3(OtBu), in the gas", "Loss of an alkene from X in TiCl3X, in the gas", "Loss of an alkene from OtBu in Ti(OtBu)Z3, in the gas"], "method": {"program": "The DFT code, in Gaussian basis sets, with all electrons and scalar relativity (X2C).", "structures": "Shapes, conformers and spins were searched with the learned potential OrbMol-v2. The lowest few of each spin were then relaxed in PBE0-D3(BJ), which also gave the harmonic vibrations. That used x2c-TZVPPall on C and H, and the energies' basis on other atoms.", "energies": "Single points on those structures, each with a search for lower electronic states, in x2c-TZVPPall (quadruple zeta from K on) with added diffuse functions, and with no counterpoise correction. Open shells are unrestricted, and so is a singlet where that lowers it. Each species has the spin that is lowest in ωB97M-V, which is the main method. ωB97M(2) is a double hybrid.", "CCSD(T)": "On restricted Hartree–Fock orbitals, in x2c-TZVPPall, plus MP2's change on going to x2c-QZVPPall with added diffuse functions. Hf to Hg instead have cc-pwCVTZ-PP and cc-pwCVQZ-PP, with core potentials. The valence is correlated, with any shells just under it, and the rest is frozen. It isn't extrapolated to a complete basis.", "thermal_terms": "An ideal gas at 1 bar, of rigid rotors with PBE0-D3(BJ)'s unscaled harmonic vibrations. The entropy of modes under about 100 cm⁻¹ is damped by Grimme's formula. Only one conformer counts, so entropies and free energies of floppy molecules are rough. All the methods share these terms, and the spin–orbit shift.", "charges_and_bond_orders": "Intrinsic charges and spin populations come from the DFT code's own form of intrinsic atomic orbitals, and bond orders are Wiberg–Mayer indices in similar orbitals.", "spin_orbit_coupling": "Only degenerate radicals' first-order lowering is counted, from their PBE0 orbitals, or for a free atom from the DFT code's built-in PBE atom."}, "check_against_measurements": "This kind of step is unchecked, as the check had no such case. On 16 measured enthalpies of reductive elimination (of H2, CH4, SiH4 or a halogen, mostly from groups 13 and 14), ωB97M-V is off by a mean of 11 kJ/mol (3.7%), and passes the marks that were set beforehand.", "check_of_the_search": "Of 139 random reactions that were searched again, with 2.5 times the effort and other random starts, 0 of 263 species and 2 of 32 saddles came out over 4 kJ/mol lower. The largest fall in a barrier was 41 kJ/mol (13%). The reaction enthalpies moved by a mean of 0.1 kJ/mol (0.04%). That leaves out 1 whose repeat hadn't ended.", "products_less_reactants": {"enthalpy_at_298_K_kJ_per_mol": {"ωB97M-V": 92.3, "PBE0-D3(BJ)": 99.8, "r²SCAN-D4": 96.4, "ωB97M(2)": 104.1, "CCSD(T)": 101.6}, "agreement": "The 5 values agree on its sign. They span 12 kJ/mol, or 13% of ωB97M-V's.", "its_parts_kJ_per_mol": {"ωB97M-V electronic energy": 104.5, "spin–orbit shift": 0.0, "PBE0-D3(BJ) zero-point energy": -14.8, "heating to 298 K": 2.6}, "PBE0-D3(BJ)_entropy_at_298_K_J_per_mol_K": 191, "ωB97M-V_Gibbs_energy_at_1_bar_kJ_per_mol": {"298 K": 35, "500 K": -6, "700 K": -47}, "D3(BJ)_dispersion's_part_of_PBE0's_value_kJ_per_mol": 15.6}, "barrier": {"path": "One step, in the reactant's spin, in which a hydrogen moves from the alkyl group's second carbon to the ligand's donor atom, whose bond to that group breaks. No other mechanism was searched, and one may be faster.", "search": "It's the lowest found in 24 tries with the learned potential OrbMol-v2, refined in PBE0-D3(BJ). Only the potential's own saddle, which lies close by, was followed downhill to both sides.", "check_against_measurements": "This kind of step is unchecked, as the check had no such case. A check on 9 measured activation energies (of β-hydride elimination from alkyls of B, Al and Ga, and of the decay of SiH4, Si2H6 and GeH4) missed its marks, as only 5 gave a saddle in PBE0. With ωB97M-V added for such saddles, 9 of the same cases give one, and ωB97M-V is off by a mean of 10 kJ/mol (6.3%), and most on Si2H6, whose saddle lies under its products. Its changes between like molecules are 83% off, and too few are clear for a verdict.", "from_the_separate_reactants_to_the_saddle_without_tunnelling": {"enthalpy_at_298_K_kJ_per_mol": {"ωB97M-V": 156.1, "PBE0-D3(BJ)": 163.1, "r²SCAN-D4": 154.1, "ωB97M(2)": 153.9, "CCSD(T)": 170.3}, "agreement": "The 5 values agree on its sign. They span 16 kJ/mol, or 10% of ωB97M-V's.", "its_parts_kJ_per_mol": {"ωB97M-V electronic energy": 171.1, "spin–orbit shift": 0.0, "PBE0-D3(BJ) zero-point energy": -16.4, "heating to 298 K": 1.4}, "PBE0-D3(BJ)_entropy_at_298_K_J_per_mol_K": 16, "ωB97M-V_Gibbs_energy_at_1_bar_kJ_per_mol": {"298 K": 151, "500 K": 148, "700 K": 146}, "D3(BJ)_dispersion's_part_of_PBE0's_value_kJ_per_mol": -3.4}, "saddle_in_PBE0-D3(BJ)": {"imaginary_wavenumber_cm⁻¹": 286, "breaking": [{"bond": "C–H", "length_Å": 1.142, "order": 0.7}, {"bond": "O–C", "length_Å": 2.699, "order": 0.03}], "forming": [{"bond": "O–H", "length_Å": 1.797, "order": 0.09}], "moving_hydrogen's_intrinsic_charge_e": 0.31, "centre's_intrinsic_charge_e": 1.23, "atoms_Å": "Ti 0.000 0.000 0.000; Cl -2.243 0.304 0.237; Cl 1.205 1.642 0.906; Cl 0.422 -0.332 -2.187; C -2.318 -3.069 1.282; C -1.378 -3.479 0.252; C -0.175 -4.176 0.578; C -1.659 -3.115 -1.135; O 0.291 -1.419 0.757; H -2.303 -1.964 1.284; H -3.337 -3.322 0.972; H -2.094 -3.459 2.271; H 0.402 -3.212 0.779; H -0.195 -4.740 1.506; H 0.319 -4.672 -0.254; H -2.196 -3.979 -1.558; H -2.304 -2.241 -1.215; H -0.748 -2.983 -1.717"}}, "rates": {"method": "Transition-state theory for this one path, with no tunnelling or recrossing. It's capped where the step or its reverse would outrun the collisions of hard spheres 5 Å across. It's the forward rate alone, in the high-pressure limit, so a small molecule at a reactor's pressure can be far slower, and a surface far faster. The rates aren't checked against measurements, and an error of 10 kJ/mol changes one 8-fold at 300 °C. The methods share their entropies, whose error can be tenfold too, and isn't in the spread.", "200 °C": {"log10_of_the_rate_per_s": {"ωB97M-V": -3.4, "PBE0-D3(BJ)": -4.2, "r²SCAN-D4": -3.2, "ωB97M(2)": -3.2, "CCSD(T)": -5.0}, "spread_across_methods_in_powers_of_ten": 1.8, "in_ωB97M-V": {"set_by": "the saddle", "ΔH_kJ_per_mol": 156, "log10_of_the_prefactor_of_exp(−ΔH/RT)_per_s": 13.8}}, "300 °C": {"log10_of_the_rate_per_s": {"ωB97M-V": -0.3, "PBE0-D3(BJ)": -1.0, "r²SCAN-D4": -0.2, "ωB97M(2)": -0.1, "CCSD(T)": -1.6}, "spread_across_methods_in_powers_of_ten": 1.5, "in_ωB97M-V": {"set_by": "the saddle", "ΔH_kJ_per_mol": 156, "log10_of_the_prefactor_of_exp(−ΔH/RT)_per_s": 13.9}}, "400 °C": {"log10_of_the_rate_per_s": {"ωB97M-V": 1.8, "PBE0-D3(BJ)": 1.3, "r²SCAN-D4": 2.0, "ωB97M(2)": 2.0, "CCSD(T)": 0.7}, "spread_across_methods_in_powers_of_ten": 1.3, "in_ωB97M-V": {"set_by": "the saddle", "ΔH_kJ_per_mol": 156, "log10_of_the_prefactor_of_exp(−ΔH/RT)_per_s": 14.0}}}, "species": [{"species": "TiCl3(OtBu)", "name": "(tert-butoxo)trichlorotitanium", "formula": "C4H9Cl3OTi", "spin": "singlet", "starts_relaxed": {"by the learned potential": 24, "by DFT, until clearly higher": 2}, "in_PBE0-D3(BJ)": {"bonds_to_the_centre": [{"ligand": "Cl", "count": 3, "distances_Å": {"Ti–Cl": 2.192}, "bond_order": 0.98, "relaxed_force_constant_N_per_m": 244, "ligand's_intrinsic_charge_e": -0.37}, {"ligand": "OtBu", "count": 1, "distances_Å": {"Ti–O": 1.71}, "bond_order": 1.26, "relaxed_force_constant_N_per_m": 522, "ligand's_intrinsic_charge_e": -0.15}], "angles_degrees": {"Cl–Ti–Cl": [110, 111], "Cl–Ti–O": [108, 109]}, "centre's_charge_e": {"intrinsic": 1.26, "Bader": 2.14}, "dipole_moment_D": 4.39, "highest_filled_level_eV": -8.91, "orbital_gap_eV": 6.17, "zero_point_energy_kJ_per_mol": 341.8, "entropy_at_298_K_J_per_mol_K": 479, "strongest_harmonic_infrared_bands_[cm⁻¹,km/mol]": [[494, 310], [1098, 594], [1200, 184], [1395, 48], [3147, 80]], "atoms_Å": "Ti 0.000 0.000 0.000; Cl -1.200 0.803 -1.650; Cl -0.111 1.318 1.750; Cl 2.081 -0.272 -0.637; C -1.949 -2.809 1.922; C -1.168 -2.841 0.621; C 0.011 -3.795 0.696; C -2.064 -3.146 -0.565; O -0.635 -1.531 0.420; H -2.764 -2.088 1.862; H -2.371 -3.794 2.125; H -1.298 -2.532 2.752; H 0.662 -3.534 1.530; H -0.347 -4.815 0.840; H 0.592 -3.757 -0.226; H -2.506 -4.137 -0.452; H -2.868 -2.413 -0.635; H -1.492 -3.124 -1.493"}}, {"species": "TiCl3(OH)", "name": "trichloro(hydroxo)titanium", "formula": "HCl3OTi", "spin": "singlet", "starts_relaxed": {"by the learned potential": 24, "by DFT, until clearly higher": 3}, "in_PBE0-D3(BJ)": {"bonds_to_the_centre": [{"ligand": "Cl", "count": 3, "distances_Å": {"Ti–Cl": 2.18}, "bond_order": 1.02, "relaxed_force_constant_N_per_m": 249, "ligand's_intrinsic_charge_e": -0.34}, {"ligand": "OH", "count": 1, "distances_Å": {"Ti–O": 1.748}, "bond_order": 1.16, "relaxed_force_constant_N_per_m": 378, "ligand's_intrinsic_charge_e": -0.27}], "angles_degrees": {"Cl–Ti–Cl": [109, 110], "Cl–Ti–O": [109]}, "centre's_charge_e": {"intrinsic": 1.29, "Bader": 2.16}, "dipole_moment_D": 2.44, "highest_filled_level_eV": -9.28, "orbital_gap_eV": 6.05, "zero_point_energy_kJ_per_mol": 43.7, "entropy_at_298_K_J_per_mol_K": 380, "strongest_harmonic_infrared_bands_[cm⁻¹,km/mol]": [[296, 133], [495, 159], [509, 182], [825, 173], [3937, 343]], "atoms_Å": "Ti 0.000 0.000 0.000; Cl 0.351 -1.469 -1.571; Cl -0.034 2.014 -0.833; Cl -1.900 -0.457 0.965; O 1.283 -0.111 1.182; H 1.710 -0.722 1.782"}}, {"species": "Me2C=CH2", "name": "isobutene", "formula": "C4H8", "smiles": "C=C(C)C", "spin": "singlet"}], "run_times": ["search over shapes, conformers and spins, with the learned potential OrbMol-v2, 3 runs (6 to 18 atoms): 18 to 88 s each on 4 vCPUs (AMD EPYC, Intel Xeon).", "PBE0-D3(BJ) relaxations and vibrations, in the DFT code (18 atoms): 444 s on 8 vCPUs (AMD EPYC).", "single points in four functionals, with PBE0's charges and bond orders, in the DFT code, 2 runs (18 atoms): 177 to 198 s each on 8 vCPUs (AMD EPYC).", "PBE0-D3(BJ) relaxations and vibrations, in the DFT code, 2 runs (6 to 12 atoms): 16 to 254 s each on 4 vCPUs (AMD EPYC).", "single points in four functionals, with PBE0's charges and bond orders, in the DFT code, 2 runs (6 to 12 atoms): 52 to 53 s each on 4 vCPUs (AMD EPYC).", "CCSD(T) in a triple-zeta basis, and MP2 in a quadruple-zeta one, in the DFT code, 2 runs (18 atoms): 432 to 456 s each on 32 vCPUs (AMD EPYC).", "CCSD(T) in a triple-zeta basis, and MP2 in a quadruple-zeta one, in the DFT code, 2 runs (6 to 12 atoms): 16 to 34 s each on 8 vCPUs (AMD EPYC).", "search for the saddle point, with the learned potential OrbMol-v2 (18 atoms): 338 s on 4 vCPUs (AMD EPYC).", "PBE0-D3(BJ) saddle search and vibrations, in the DFT code (18 atoms): 318 s on 8 vCPUs (AMD EPYC)."]}